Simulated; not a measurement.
{"series": "Capture at the levels of Ti_i in monoclinic HfO₂", "what_changes": "the charge", "about": "These values are gathered from the members' own records, and the series may have further members that aren't given here. A pair of members is compared in the methods that have both. The methods disagree on it if two put it in opposite orders, each by more than any stated margin, and it's otherwise too close to tell if one is within that margin. Signs are counted likewise. A percentage is null where the mean size is within the margin. Agreement between methods doesn't show that they're right.", "quantities": [{"quantity": "the level above the valence band, in eV", "methods_and_checks": ["DFT, in supercells of 120 to 224 sites, with the screened hybrid HSE06, r²SCAN with 1/ε∞ of exact exchange (DD-r²SCAN), the middle-range hybrid HISS and plain r²SCAN. Each has its own band edges and its own curves, along the line between the two charges' minima. A small v is a vacancy. HSE06's levels passed their lab check, missing 55 measured ones, mostly in Si, Ge and GaN, by 0.13 eV on average (10% of the gap), while HISS's and r²SCAN's failed it. HSE06's differences within a host missed by 0.14 eV, nearly their own mean size, its only three in oxides were about 0.4 eV too shallow, and no gate oxide or silicon nitride was checked."], "members": [{"member": "(+4/+3)", "HSE06": 2.19, "DD-r²SCAN": 2.53, "HISS": 2.42, "r²SCAN": 1.63}, {"member": "(+3/+2)", "note": "Its own record has further notes.", "HSE06": 3.2, "DD-r²SCAN": 3.72, "HISS": 3.79, "r²SCAN": 2.45}, {"member": "(+2/+1)", "note": "Its own record has further notes.", "HSE06": 4.15, "DD-r²SCAN": 4.61, "HISS": 4.83, "r²SCAN": 3.31}, {"member": "(+1/0)", "note": "Its own record has further notes.", "HSE06": 4.96, "DD-r²SCAN": 5.58, "HISS": 5.87, "r²SCAN": 4.04}, {"member": "(0/-1)", "note": "Its own record has further notes.", "HSE06": 5.14, "DD-r²SCAN": 5.62, "HISS": 5.9, "r²SCAN": 4.29}, {"member": "(-1/-2)", "note": "It's outside the gap in r²SCAN.", "HSE06": 5.5, "DD-r²SCAN": 6.11, "HISS": 6.35, "r²SCAN": 4.64}], "agreement": {"margin": 0.03, "all methods": {"on_each_member's_sign": {"agree": 6, "disagree": 0}, "on_each_pair's_order": {"agree": 14, "disagree": 0}}, "DD-r²SCAN against HSE06": {"on_each_member's_sign": {"agree": 6, "disagree": 0}, "on_each_pair's_order": {"agree": 15, "disagree": 0}, "mean_difference": 0.505, "mean_absolute_difference_as_percent_of_the_mean_size": 12.1, "mean_absolute_difference_in_changes_between_members_as_percent_of_their_mean_size": 8.2}, "HISS against HSE06": {"on_each_member's_sign": {"agree": 6, "disagree": 0}, "on_each_pair's_order": {"agree": 14, "disagree": 0}, "mean_difference": 0.67, "mean_absolute_difference_as_percent_of_the_mean_size": 16.0, "mean_absolute_difference_in_changes_between_members_as_percent_of_their_mean_size": 18.4}, "r²SCAN against HSE06": {"on_each_member's_sign": {"agree": 6, "disagree": 0}, "on_each_pair's_order": {"agree": 15, "disagree": 0}, "mean_difference": -0.797, "mean_absolute_difference_as_percent_of_the_mean_size": 19.0, "mean_absolute_difference_in_changes_between_members_as_percent_of_their_mean_size": 9.2}}}, {"quantity": "the mean of the two charges' relaxation energies, in eV", "methods_and_checks": ["DFT, in supercells of 120 to 224 sites, with the screened hybrid HSE06, r²SCAN with 1/ε∞ of exact exchange (DD-r²SCAN), the middle-range hybrid HISS and plain r²SCAN. Each has its own band edges and its own curves, along the line between the two charges' minima. A small v is a vacancy. These missed their lab check: 20 in HSE06, mostly in GaN, were too large by 0.17 eV on average (53% of their mean), as an offset and not a factor, though changes within a host were good to 28%."], "members": [{"member": "(+4/+3)", "HSE06": 1.34, "DD-r²SCAN": 1.41, "HISS": 1.5, "r²SCAN": 1.19}, {"member": "(+3/+2)", "note": "Its own record has further notes.", "HSE06": 0.95, "DD-r²SCAN": 0.99, "HISS": 1.06, "r²SCAN": 0.85}, {"member": "(+2/+1)", "note": "Its own record has further notes.", "HSE06": 0.86, "DD-r²SCAN": 0.88, "HISS": 0.89, "r²SCAN": 0.81}, {"member": "(+1/0)", "note": "Its own record has further notes.", "DD-r²SCAN": 0.86, "r²SCAN": 0.67}, {"member": "(0/-1)", "note": "Its own record has further notes. HSE06's, DD-r²SCAN's, HISS's and r²SCAN's rest on an extended curve.", "HSE06": 0.97, "HISS": 1.06}, {"member": "(-1/-2)", "HSE06": 0.67, "DD-r²SCAN": 0.71, "HISS": 0.75, "r²SCAN": 0.57}]}, {"quantity": "the classical barrier to capturing an electron, in eV, where the level is in the gap and the curves give one under 2.5", "methods_and_checks": ["DFT, in supercells of 120 to 224 sites, with the screened hybrid HSE06, r²SCAN with 1/ε∞ of exact exchange (DD-r²SCAN), the middle-range hybrid HISS and plain r²SCAN. Each has its own band edges and its own curves, along the line between the two charges' minima. A small v is a vacancy. These missed their lab check: half of 16 in HSE06 were 0.12 to 2.3 eV where the measured activation energy is under 0.09, so a high one doesn't show that the real capture is slow."], "members": [{"member": "(+4/+3)", "note": "HSE06's and r²SCAN's rest on an extended curve."}, {"member": "(+3/+2)", "note": "Its own record has further notes."}, {"member": "(+2/+1)", "note": "Its own record has further notes. DD-r²SCAN's and r²SCAN's rest on an extended curve.", "r²SCAN": 0.08}, {"member": "(+1/0)", "note": "Its own record has further notes.", "HSE06": 0.0, "DD-r²SCAN": 0.02, "HISS": 0.01, "r²SCAN": 0.0}, {"member": "(0/-1)", "note": "Its own record has further notes. HSE06's, DD-r²SCAN's and HISS's rest on an extended curve.", "HSE06": 0.06, "DD-r²SCAN": 0.01, "HISS": 0.06}, {"member": "(-1/-2)", "HSE06": 0.08, "DD-r²SCAN": 0.02}]}, {"quantity": "the classical barrier to capturing a hole, in eV, where the level is in the gap and the curves give one under 2.5", "methods_and_checks": ["DFT, in supercells of 120 to 224 sites, with the screened hybrid HSE06, r²SCAN with 1/ε∞ of exact exchange (DD-r²SCAN), the middle-range hybrid HISS and plain r²SCAN. Each has its own band edges and its own curves, along the line between the two charges' minima. A small v is a vacancy. These missed their lab check: half of 16 in HSE06 were 0.12 to 2.3 eV where the measured activation energy is under 0.09, so a high one doesn't show that the real capture is slow."], "members": [{"member": "(+4/+3)", "r²SCAN": 0.04}, {"member": "(+3/+2)", "note": "Its own record has further notes."}, {"member": "(+2/+1)", "note": "Its own record has further notes. HSE06's is over 2.5."}, {"member": "(+1/0)", "note": "Its own record has further notes. HSE06's is over 2.5."}, {"member": "(0/-1)", "note": "Its own record has further notes. HSE06's is over 2.5."}, {"member": "(-1/-2)", "note": "HSE06's is over 2.5."}]}]}